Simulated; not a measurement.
{"material": "A monolayer of SnSe, of SnS's type, at +4% strain along x (with y held)", "series": ["A monolayer of SnSe: the strain along x (with y held) changes"], "method": "Plane-wave PAW DFT in VASP, with static nuclei and a dipole correction, for a free-standing layer. It's relaxed in r²SCAN+rVV10 at 500 eV and 10×10 k-points, and everything is relaxed again in each of r²SCAN, PBEsol and LDA. In PBEsol and LDA, in which some of its forms have small gaps, the energies of its path and forms are instead from single points on those structures, with 20×20 k-points. The strain is from each method's own relaxed lattice (positive is tensile), and is held. No larger cell was tried, so an antipolar or other form could lie lower. HSE06 gives single points on the r²SCAN+rVV10 structures, at 350 eV and 8×8 k-points. Levels are generalised Kohn–Sham ones, on the mesh and the lines of symmetry, or for HSE06 on its mesh and at the main method's edges and valleys. Spin–orbit coupling is left out unless it's named, and starts with spin were tried in r²SCAN+rVV10. The layer's type of structure is assumed, and it may never have been made in that form. The polar form is tested by shaking it and relaxing it again without symmetry, in one cell. A reversal is the same in every cell, on the polar form's lattice. Its path is a climbing-image elastic band without symmetry, by way of the lowest of several forms that lie midway between the polarities. Any other of those that lies under that band's top gets a band too, and the lowest top, to within 1%, is the barrier. It's tested for a lower way beside it, by its curvatures or, if it's a midway form, by a shake. HSE06's barrier is only the highest of its energies at the summits and wells of r²SCAN+rVV10's path, and not its own saddle's. Real layers switch by nuclei and moving walls, so the barrier gives no coercive field or Curie temperature. The FFT grids are set by hand, so that compared runs share them, and VASP warns wherever one is under its accurate size.", "definitions": "The layer has two puckered planes, in a rectangular cell of 4 atoms. Its polar shift is the metals' along x (armchair), against the chalcogens that they face across the layer. The polarisation is the dipole per area, from Berry phases on the straight way from no shift, and the effective charge is a metal's share of that dipole over the shift. The barrier is the top of the path over the polar form, with that form's lattice held.", "known_errors": ["Against measurements, r²SCAN+rVV10's mean absolute error, as a share of their mean, is 0.4% for lattice constants (16 values; 8% in changes between like cases, with 15 of 16 the right way; mark met); 21% for polar displacements in the types of NbOI₂ and CuInP₂S₆ (8 values, mostly too low; 33% in changes between like cases, with 5 of 5 the right way; mark missed); 5% for the metals' pairing in NbOI₂'s type (3 values, mostly too high; 16% in changes between like cases, with 3 of 3 the right way; mark met); and it's right on whether one cell is polar, antipolar or centred for 17 of 17 compounds (mark met). The marks are our own, and were set beforehand. Nearly all those measurements are of bulk crystals, and some at room temperature. They don't include the lattices of SnS, SnSe, GeS or GeSe, on which the methods differ far more.", "Polarisations and barriers weren't checked against measurements. In an early sample of these monolayers, r²SCAN+rVV10's barriers differ from the RPA's by 4.6% (4 cases, mostly above, and 8% at worst). A barrier depends steeply on the lattice. Repeats with other shakes and four times the search found no lower form, and moved the relaxed barriers by up to 0.2 meV a cell in SnS, GeSe and In₂Se₃, and 2.5 meV (0.9%) in CuInP₂S₆.", "In an early sample, Quantum ESPRESSO differs from VASP by 0.1% (2 cases, mostly below, and 0.8% at worst) in the polarisation, and 3.0% (2 cases, and 47% at worst) in the barrier. Each such percentage is the sum of the differences' sizes over the sum of the values'. A later case can differ by more than the sample's worst.", "Band edges and gaps weren't checked against measurements. These methods' gaps, HSE06's included, are usually under a free layer's quasiparticle gap."], "verdict": {"r²SCAN+rVV10": "The polar form is a local minimum.", "r²SCAN": "The polar form is a local minimum.", "PBEsol": "The polar form is a local minimum.", "LDA": "The polar form is a local minimum.", "methods_agree_on_whether_it_has_a_stable_polar_form": "yes"}, "form_relaxed_from_a_polar_start": {"r²SCAN+rVV10": {"lattice_A": [4.661, 4.176], "thickness_A": 2.9, "polar_shift_A": 0.472}, "r²SCAN": {"lattice_A": [4.793, 4.158], "thickness_A": 2.91, "polar_shift_A": 0.548}, "PBEsol": {"lattice_A": [4.406, 4.237], "thickness_A": 2.7, "polar_shift_A": 0.242}, "LDA": {"lattice_A": [4.365, 4.198], "thickness_A": 2.7, "polar_shift_A": 0.232}, "r²SCAN+rVV10_bonds_A": ["Sn: 1 Se at 2.70, 2 Se at 2.81, 2 Se at 3.50"], "tension_along_x_and_y_N_per_m": {"r²SCAN+rVV10": [0.61, 0.69], "r²SCAN": [0.5, 0.62], "PBEsol": [1.06, 0.82], "LDA": [1.21, 0.93]}, "polarisation_pC_per_m": {"r²SCAN+rVV10": 355.0, "r²SCAN": 385.0, "PBEsol": 217.0, "LDA": 218.0, "HSE06": 351.0}, "effective_charge_e": {"r²SCAN+rVV10": 4.6, "r²SCAN": 4.4, "PBEsol": 5.2, "LDA": 5.4, "HSE06": 4.5}, "gap_eV": {"r²SCAN+rVV10": 1.521, "r²SCAN": 1.657, "PBEsol": 0.772, "PBEsol with spin–orbit coupling": 0.707, "LDA": 0.7, "HSE06": 1.772}, "valence_and_conduction_edges_against_the_vacuum_above_eV": {"r²SCAN+rVV10": [-4.831, -3.311], "r²SCAN": [-4.936, -3.279], "PBEsol": [-4.373, -3.601], "PBEsol with spin–orbit coupling": [-4.366, -3.659], "LDA": [-4.496, -3.796], "HSE06": [-4.948, -3.176]}, "their_places": {"r²SCAN+rVV10": ["0.80 of the way from Γ to X", "0.80 of the way from Γ to Y"], "PBEsol with spin–orbit coupling": ["0.80 of the way from Γ to X", "0.84 of the way from Γ to Y"], "HSE06": ["0.80 of the way from Γ to X", "0.84 of the way from Γ to Y"]}}, "other_forms'_energies_on_that_lattice_meV_per_cell": {"with no polar shift": {"r²SCAN+rVV10": 182.53, "r²SCAN": 292.13, "PBEsol": 16.44, "LDA": 15.02, "HSE06": 166.62}, "with the shift turned along y": {"r²SCAN+rVV10": 165.09, "r²SCAN": 266.14, "PBEsol": 15.37, "LDA": 14.28}, "with the cell's two metals shifted opposite ways": {"r²SCAN+rVV10": 95.61, "r²SCAN": 111.35, "PBEsol": "relaxes to no shift", "LDA": "relaxes to no shift"}, "relaxed from a start with the two planes slid opposite ways, and the metals close together between the chalcogens": {"r²SCAN+rVV10": 150.81, "r²SCAN": 113.81, "PBEsol": 241.49, "LDA": 261.09}}, "reversal_with_the_lattice_held": {"barrier_meV_per_cell": {"r²SCAN+rVV10": 132.44, "r²SCAN": 196.51, "PBEsol": 15.37, "LDA": 14.28, "HSE06": 120.76}, "methods_agree_that_the_top_is_above_the_polar_form": "yes", "route": {"r²SCAN+rVV10": "By the form with the cell's two metals shifted opposite ways, with a top on each side of that.", "r²SCAN": "By the form with the cell's two metals shifted opposite ways, with a top on each side of that.", "PBEsol": "By the form with the shift turned along y, which is its top to within 0.5 meV.", "LDA": "By the form with the shift turned along y, which is its top to within 0.5 meV."}, "r²SCAN+rVV10_path": {"note": "The second half is the first one's image.", "distance_over_all_atoms_A": [0.0, 0.15, 0.33, 0.51, 0.73, 0.89], "energy_meV_per_cell": [0.0, 24.4, 99.3, 132.4, 105.5, 95.6], "polar_shift_A": [0.47, 0.39, 0.27, 0.14, 0.03, 0.0], "bonds_at_the_top_A": ["Sn: 1 Se at 2.67, 1 Se at 2.91, 1 Se at 3.07, 1 Se at 3.21, 1 Se at 3.35", "Sn: 1 Se at 2.68, 1 Se at 2.84, 1 Se at 2.88, 1 Se at 3.41, 1 Se at 3.45"], "largest_force_left_at_the_top_eV_per_A": 0.005}}, "r²SCAN+rVV10_structure_relaxed_from_a_polar_start": {"cell_A": [[4.6606, 0.0, 0.0], [0.0, 4.1758, 0.0], [0.0, 0.0, 17.0]], "fractional_positions": {"Sn": "0.0960 0.0000 0.5853; 0.5960 0.5000 0.4147", "Se": "0.4948 0.5000 0.5709; 0.9948 0.0000 0.4291"}}, "run_times": ["r²SCAN+rVV10 relaxation in VASP, 9 runs (4 atoms): 219 to 949 s each on 16 vCPUs (AMD EPYC, Intel Xeon).", "r²SCAN+rVV10 single point and bands in VASP (4 atoms): 170 s on 32 vCPUs (AMD EPYC).", "r²SCAN+rVV10 elastic band in VASP, 2 runs (4 atoms): 783 to 1,889 s each on 32 vCPUs (Intel Xeon).", "r²SCAN+rVV10 Berry phases in VASP (4 atoms): 443 s on 32 vCPUs (Intel Xeon).", "r²SCAN relaxation in VASP, 8 runs (4 atoms): 330 to 552 s each on 16 vCPUs (AMD EPYC, Intel Xeon).", "r²SCAN single point and bands in VASP (4 atoms): 123 s on 32 vCPUs (AMD EPYC).", "r²SCAN elastic band in VASP (4 atoms): 1,747 s on 32 vCPUs (AMD EPYC).", "r²SCAN Berry phases in VASP (4 atoms): 323 s on 32 vCPUs (AMD EPYC).", "PBEsol relaxation in VASP, 6 runs (4 atoms): 68 to 405 s each on 8 vCPUs (AMD EPYC, Intel Xeon).", "PBEsol single point and bands in VASP (4 atoms): 70 s on 16 vCPUs (AMD EPYC).", "PBEsol single point and bands with spin–orbit coupling in VASP (4 atoms): 217 s on 32 vCPUs (AMD EPYC).", "PBEsol relaxation in VASP, 2 runs (4 atoms): 365 to 432 s each on 16 vCPUs (AMD EPYC).", "PBEsol elastic band in VASP (4 atoms): 395 s on 32 vCPUs (AMD EPYC).", "PBEsol Berry phases in VASP (4 atoms): 188 s on 16 vCPUs (AMD EPYC).", "PBEsol single points in VASP, 5 runs (4 atoms): 60 to 226 s each on 16 vCPUs (AMD EPYC, Intel Xeon).", "PBEsol single points in VASP, 5 runs (4 atoms): 73 to 92 s each on 32 vCPUs (AMD EPYC, Intel Xeon).", "LDA relaxation in VASP, 6 runs (4 atoms): 128 to 446 s each on 8 vCPUs (AMD EPYC, Intel Xeon).", "LDA single point and bands in VASP (4 atoms): 83 s on 16 vCPUs (AMD EPYC).", "LDA relaxation in VASP, 2 runs (4 atoms): 214 to 326 s each on 16 vCPUs (AMD EPYC).", "LDA elastic band in VASP (4 atoms): 419 s on 32 vCPUs (AMD EPYC).", "LDA Berry phases in VASP (4 atoms): 160 s on 16 vCPUs (AMD EPYC).", "LDA single points in VASP, 5 runs (4 atoms): 60 to 228 s each on 16 vCPUs (AMD EPYC, Intel Xeon).", "LDA single points in VASP, 5 runs (4 atoms): 73 to 167 s each on 32 vCPUs (AMD EPYC).", "HSE06 single point in VASP, 4 runs (4 atoms): 738 to 1,577 s each on 32 vCPUs (AMD EPYC, Intel Xeon).", "r²SCAN+rVV10 single points with spin in VASP, 2 runs (4 atoms): 464 to 476 s each on 16 vCPUs (AMD EPYC, Intel Xeon).", "HSE06 Berry phases in VASP (4 atoms): 1,420 s on 16 vCPUs (AMD EPYC)."]}